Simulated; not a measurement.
{"formula": "CaMgAuAl", "space_group": "C2/m", "property": "optical response and colour of a metal", "method": {"name": "r²SCAN", "program": "dft", "known_error": "In our tests on 21 metals, its reflectance near 633 nm missed the measured one by 4 percentage points in the median, but by 19 to 28 in copper, TiN and AuAl₂, and in an earlier test by 38 in VN."}, "notes": ["The spectrum is that of independent particles, without local fields or spin–orbit coupling. The free electrons' damping isn't calculated, but taken as 0.1 eV. The transitions between bands are smeared by 0.1 eV, and their lifetimes, which would smooth peaks and dips, are left out.", "A reflectance is a flat surface's at normal incidence, and the colour is that of its mirror reflection in daylight. They and ε are means over polarisations. The film is free-standing and has that mean ε, and the sunlight is AM1.5G. The sphere is far smaller than the wavelength, and a value for a range is a mean over photon energy. The dip is the lowest clear local minimum from 390 to 750 nm, and its place is only rough.", "r²SCAN puts the filled d bands of Au too high, so any transitions from them begin too low, in a true metal by some tenths of an eV.", "The lowest plasmon is taken as the first energy at which ε₁ rises through zero with an ε₂ under 2, or under 5 if that zero is sharp. The strongest peak of energy loss can lie far higher. Over 8 eV ε₁ often grazes zero, so the plasmon can be many eV wide, and another zero could have counted. Its energy hasn't been tested against measurement."], "structure": {"cell": {"a": 10.405, "b": 4.431, "c": 7.636, "beta": 93.33}, "sites": [["Ca", "4i", 0.0639, 0, 0.2647], ["Mg", "4i", 0.3445, 0, 0.0589], ["Au", "4i", 0.2209, 0, 0.7254], ["Al", "4i", 0.3554, 0, 0.4444]], "relaxed_in": "r²SCAN", "starting_structure": "a calculated one from the Open Quantum Materials Database"}, "values": {"unscreened_plasma_energy_of_free_electrons_eV": 4.22, "least_unscreened_plasma_energy_over_polarisations_eV": 3.65, "polarisation_of_plasmon_and_onset": "in the direction in which the crystal conducts best", "lowest_plasmon_eV": 11.93, "interband_onset_eV": null, "reflectance_percent": {"450 nm": 58, "550 nm": 57, "633 nm": 58, "650 nm": 59}, "permittivity_at_633_nm": {"ε1": -5.5, "ε2": 16}, "dip_in_reflectance": {"wavelength_nm": 580, "reflectance_percent": 56}, "interband_ε2": {"0.5 eV": 74, "0.75 eV": 49, "1 eV": 32, "1.25 eV": 25, "1.5 eV": 23, "2 eV": 16, "3 eV": 11, "5 eV": 3.4}, "plasmonic_quality_−ε1/ε2_at_633_nm": 0.34, "colour_CIELAB": {"L*": 80, "a*": 0, "b*": -1, "C*": 1}, "sunlight_absorbed_by_an_opaque_piece_percent": 35, "daylight_through_a_10_nm_film_percent": 27, "width_of_hyperbolic_range_eV": 0.0, "absorption_of_a_small_sphere_in_water_um2_per_um3": {"400 to 700 nm": 19, "700 to 1350 nm": 5.4}, "mean_interband_ε2_from_800_to_2500_nm": 38}, "ground_state": {"method": "r²SCAN", "program": "dft", "energy_above_hull_meV_per_atom": 22, "magnetic_order": "none"}, "notes_on_the_results": {"notes": ["The free electrons' plasma energy is 4.22 eV (4.6 along b, 4.4 perpendicular to the ab plane and 3.6 along a). The plasmon is given for light polarised in the direction in which the crystal conducts best. With the transitions between bands, the lowest plasmon lies at 11.93 eV, where that polarisation's ε₁ rises through zero and ε₂, with the free electrons' part, is 0.75.", "For light polarised in the direction in which the crystal conducts best, the ε₂ of the transitions between bands is already over 1 at 0.3 eV, the lowest energy that is looked at, so no onset is given. A clear window, in which it stays under 1 just above the plasmon, is looked for only where the plasmon lies under 5 eV.", "At 633 nm, depending on the polarisation, the reflectance runs from 55 to 63%, a contrast of 9 points by the unrounded values.", "The absorption of a small sphere of it in water has no strong, clear peak between 0.5 and 5 eV, but rises to 113 μm² per μm³ by 5 eV. The sphere's plasmon needs ε₁ near −3.5 and a small ε₂.", "From 5.22 eV to 5.79 eV, ε₁ is negative for one polarisation and positive for another. But to count as hyperbolic it has to be larger in size than ε₂ in both, and no such range is 0.05 eV wide. Within that stretch it comes nearest at 5.44 eV, where ε is −1.8 + 3.4i nearly perpendicular to the ab plane and 0.30 + 3.5i at 6° from a."]}, "run_times": {"this_property": ["r²SCAN single point with independent-particle optics (8 atoms, 360 k-points, 103 bands, k·p interpolation between the k-points): 2.6 min on 4 vCPUs (Intel Xeon)."]}}